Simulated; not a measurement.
{"formula": "Rb3Er(PO4)2", "space_group": "P-3m1", "property": "electric field gradients and quadrupole couplings", "method": {"name": "r²SCAN", "program": "our DFT code", "known_error": "In our tests on 74 crystals, 83 quadrupole couplings of various elements lay typically 10% from the measured ones, and within 25% four times in five, though small ones can be far off."}, "notes": ["The gradients are for atoms at rest. Vzz is the tensor's principal value of largest size. A coupling is the size of eQVzz/h, for the isotope's tabulated quadrupole moment Q (Stone, IAEA, INDC(NDS)-0833, 2021). A site's number counts its element's sites in the structure's order.", "Any hyperfine field from the 4f moments of Er is left out.", "The remaining notes are on the crystal's structure and ground state.", "Er is calculated as trivalent, with its 4f electrons held in the core, so their moment and levels are left out. Its PAW file is pslibrary's, regenerated with an added f projector that was set by agreement with VASP.", "The gap in r²SCAN is usually too narrow, but the 4f levels that are left out, above all Pr's and Tb's, can really lie inside a wide gap, and make the real one narrower still."], "structure": {"cell": {"a": 5.669, "c": 8.073}, "sites": [["Rb", "1a", 0, 0, 0], ["Rb", "2d", "1/3", "2/3", 0.2485], ["Er", "1b", 0, 0, 0.5], ["P", "2d", "1/3", "2/3", 0.7241], ["O", "2d", "1/3", "2/3", 0.9116], ["O", "6i", 0.1848, 0.8152, 0.6577]], "relaxed_in": "r²SCAN", "starting_structure": "a calculated one from the Open Quantum Materials Database"}, "values": {"sites": {"Rb1": {"Vzz_1e21_V_per_m2": 0.26, "asymmetry": 0.0, "Vzz_axis": "along c", "isotope": "87Rb", "quadrupole_coupling_size_MHz": 0.832, "highest_NQR_line_MHz": 0.416}, "Rb2": {"Vzz_1e21_V_per_m2": 0.22, "asymmetry": 0.0, "Vzz_axis": "along c (towards a neighbouring O)", "isotope": "87Rb", "quadrupole_coupling_size_MHz": 0.697, "highest_NQR_line_MHz": 0.349}, "Er": {"Vzz_1e21_V_per_m2": null}, "P": {"Vzz_1e21_V_per_m2": -2.45, "asymmetry": 0.0}, "O1": {"Vzz_1e21_V_per_m2": 7.39, "asymmetry": 0.0, "isotope": "17O", "quadrupole_coupling_size_MHz": 4.57, "highest_NQR_line_MHz": 1.37}, "O2": {"Vzz_1e21_V_per_m2": 8.78, "asymmetry": 0.01, "isotope": "17O", "quadrupole_coupling_size_MHz": 5.44, "highest_NQR_line_MHz": 1.63}}}, "ground_state": {"method": "r²SCAN", "program": "our DFT code", "energy_above_hull_meV_per_atom": 0, "magnetic_order_without_4f_moments": "none"}, "notes_on_the_results": {"notes": ["In 10²¹ V/m², Vzz comes out as +5.83 (asymmetry 0.00) at Er. That isn't given as a value, since the 4f electrons are frozen as a round shell, which leaves out their own gradient."]}, "run_times": {"this_property": ["Our DFT code, r²SCAN single point with electric field gradients (14 atoms, 240 k-points): 7 s on 4 vCPUs (AMD EPYC)."]}}